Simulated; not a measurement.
{"formula": "Ba2ErCu4O8", "space_group": "Cmmm", "property": "altermagnetism and spin splitting", "method": {"name": "r²SCAN", "program": "our DFT code", "known_error": "Its classing of a given order agreed with a second analysis for all 137 antiferromagnets in our tests, so it is as sure as the calculated order and structure."}, "notes": ["These values belong to the calculated collinear order, which may well not be the real one, and another order would have others.", "In the calculated order, spins are parallel out to 3.25 Å, and opposed in all of the Cu2–Cu2 pairs at 3.84 Å and in all at 5.03 Å. An element's sites are numbered as they come in the structure. The real crystal's pattern can be another.", "The class leaves out the moments of the 4f electrons that are held in the core, and so holds only while those have no order of their own.", "The remaining notes are on the crystal's structure and ground state.", "Er is calculated as trivalent, with its 4f electrons held in the core, so their moment and levels are left out. Its PAW file is pslibrary's, regenerated with an added f projector that was set by agreement with VASP.", "Without a U, r²SCAN can turn an insulating oxide or halide with moments into a metal.", "r²SCAN can give a metal moments that are too large, or that the real one lacks, and can choose the wrong order."], "values": {"is_altermagnet_without_4f_moments": false, "largest_spin_moment_within_a_sphere_without_4f_moments_μB": 0.47}, "structure": {"cell": {"a": 3.845, "b": 27.068, "c": 3.841}, "sites": [["Ba", "4i", 0, 0.1348, 0], ["Er", "2a", 0, 0, 0], ["Cu", "4j", 0, 0.2873, 0.5], ["Cu", "4j", 0, 0.44, 0.5], ["O", "4i", 0, 0.4483, 0], ["O", "4j", 0, 0.0515, 0.5], ["O", "4j", 0, 0.2181, 0.5], ["O", "4j", 0, 0.3545, 0.5]], "relaxed_in": "r²SCAN", "starting_structure": "a calculated one from the Materials Project"}, "ground_state": {"method": "r²SCAN", "program": "our DFT code", "energy_above_hull_meV_per_atom": 0, "magnetic_order_without_4f_moments": "antiferromagnetic"}, "notes_on_the_results": {"notes": ["It isn't an altermagnet, since a translation takes one spin's atoms to the other's, which makes the two spins' bands the same at every k-point. None of the orders that were searched is one."]}}